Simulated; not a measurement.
{"formula": "CoIr3", "space_group": "Pm-3m", "property": "optical response and colour of a metal", "method": {"name": "r²SCAN", "program": "dft", "known_error": "In our tests on 21 metals, its reflectance near 633 nm missed the measured one by 4 percentage points in the median, but by 19 to 28 in copper, TiN and AuAl₂, and in an earlier test by 38 in VN."}, "notes": ["The spectrum is that of independent particles, without local fields or spin–orbit coupling. The free electrons' damping isn't calculated, but taken as 0.1 eV. The transitions between bands are smeared by 0.1 eV, and their lifetimes, which would smooth peaks and dips, are left out.", "A reflectance is a flat surface's at normal incidence, and the colour is that of its mirror reflection in daylight. They and ε are means over polarisations. The film is free-standing and has that mean ε, and the sunlight is AM1.5G. The sphere is far smaller than the wavelength, and a value for a range is a mean over photon energy.", "These are the figures of the magnetic order that is given, and can change much with that order. The plasma energy and colour can be far off if the moments are false. Its magnetic order, with its orbitals, has less symmetry than the structure, and so adds to any difference between polarisations. Domains, or warmth, would average that part out.", "The lowest plasmon is taken as the first energy at which ε₁ rises through zero with an ε₂ under 2, or under 5 if that zero is sharp.", "The remaining notes are on the crystal's structure and ground state.", "r²SCAN puts the magnetic metals Cr, Fe and Co too low in energy beside many of their compounds, so one that has been made can seem unstable, most of all where that element is among its competing phases.", "r²SCAN can give a metal moments that are too large, or that the real one lacks, and can choose the wrong order."], "caution": "The crystal's structure or ground state is in some doubt; see the notes after the results.", "structure": {"cell": {"a": 3.783}, "sites": [["Co", "1a", 0, 0, 0], ["Ir", "3c", 0, 0.5, 0.5]], "relaxed_in": "r²SCAN", "starting_structure": "a calculated one from the Alexandria database"}, "values": {"unscreened_plasma_energy_of_free_electrons_eV": 5.56, "polarisation_of_plasmon_and_onset": "in the direction in which the crystal conducts best", "lowest_plasmon_eV": null, "interband_onset_eV": null, "reflectance_percent": {"450 nm": 75, "550 nm": 76, "633 nm": 77, "650 nm": 77}, "permittivity_at_633_nm": {"ε1": -27, "ε2": 37}, "interband_ε2": {"0.5 eV": 184, "0.75 eV": 143, "1 eV": 103, "1.25 eV": 74, "1.5 eV": 57, "2 eV": 36, "3 eV": 15, "5 eV": 7.7}, "plasmonic_quality_−ε1/ε2_at_633_nm": 0.71, "colour_CIELAB": {"L*": 90, "a*": 0, "b*": 1, "C*": 1}, "sunlight_absorbed_by_an_opaque_piece_percent": 22, "daylight_through_a_10_nm_film_percent": 10, "width_of_hyperbolic_range_eV": null, "absorption_of_a_small_sphere_in_water_um2_per_um3": {"400 to 700 nm": 7.3, "700 to 1350 nm": 1.7}, "mean_interband_ε2_from_800_to_2500_nm": 107}, "ground_state": {"method": "r²SCAN", "program": "dft", "energy_above_hull_meV_per_atom": 42, "magnetic_order": "antiferromagnetic"}, "notes_on_the_results": {"notes": ["The free electrons' plasma energy is 5.56 eV (5.9 at 35° from c, 5.9 at 35° from b and 4.9 along a). The plasmon is given for light polarised in the direction in which the crystal conducts best. That polarisation's ε₁ first rises through zero at 7.63 eV, but with an ε₂ of 3.3 that is too damped to count as a plasmon. With such a loss a zero counts only if its width is under a fifth of its energy, and this one's width is 2.66 eV. That polarisation has no plasmon up to 24 eV.", "For light polarised in the direction in which the crystal conducts best, the ε₂ of the transitions between bands is already over 1 at 0.3 eV, the lowest energy that is looked at, so no onset is given.", "The absorption of a small sphere of it in water has no strong, clear peak between 0.5 and 5 eV, but rises to 58 μm² per μm³ by 5 eV. The sphere's plasmon needs ε₁ near −3.5 and a small ε₂.", "From 7.56 eV to 7.62 eV, ε₁ is negative for one polarisation and positive for another. But to count as hyperbolic it has to be larger in size than ε₂ in both, and no such range is 0.05 eV wide. Within that stretch it comes nearest at 7.59 eV, where ε is −0.10 + 3.2i along b and 0.10 + 3.1i along a.", "The order of its spins splits polarisations that the structure makes alike, so its contrast between polarisations and any hyperbolic range may owe something to that order, and aren't given as values.", "The remaining notes are on the crystal's structure and ground state.", "Another structure of this formula, one built by analogy with a form of NiIr₃, in space group I4/mmm, lies 39 meV per atom below the crystal.", "In its magnetic order, a distortion strains the crystal by up to 0.3%, which is averaged out in the structure that is given."]}, "run_times": {"this_property": ["r²SCAN single point with independent-particle optics (8 atoms, 784 k-points, 392-point k-mesh for the optics, 147 bands, k·p interpolation between the k-points, spin-polarised): 3.1 min on 4 vCPUs (Intel Xeon)."]}}